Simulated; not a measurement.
{"formula": "Y4GaC2Bi", "space_group": "P-6m2", "property": "optical response and colour of a metal", "method": {"name": "r²SCAN", "program": "dft", "known_error": "In our tests on 21 metals, its reflectance near 633 nm missed the measured one by 4 percentage points in the median, but by 19 to 28 in copper, TiN and AuAl₂, and in an earlier test by 38 in VN."}, "notes": ["The spectrum is that of independent particles, without local fields or spin–orbit coupling. The free electrons' damping isn't calculated, but taken as 0.1 eV. The transitions between bands are smeared by 0.1 eV, and their lifetimes, which would smooth peaks and dips, are left out.", "A reflectance is a flat surface's at normal incidence, and the colour is that of its mirror reflection in daylight. They and ε are means over polarisations. The film is free-standing and has that mean ε, and the sunlight is AM1.5G. The sphere is far smaller than the wavelength, and a value for a range is a mean over photon energy.", "The lowest plasmon is taken as the first energy at which ε₁ rises through zero with an ε₂ under 2, or under 5 if that zero is sharp. The strongest peak of energy loss can lie far higher."], "values": {"unscreened_plasma_energy_of_free_electrons_eV": 4.09, "least_unscreened_plasma_energy_over_polarisations_eV": 0.31, "polarisation_of_plasmon_and_onset": "across c", "lowest_plasmon_eV": 5.36, "interband_onset_eV": null, "reflectance_percent": {"450 nm": 39, "550 nm": 48, "633 nm": 51, "650 nm": 51}, "permittivity_at_633_nm": {"ε1": 1.0, "ε2": 14}, "interband_ε2": {"0.5 eV": 11, "0.75 eV": 12, "1 eV": 14, "1.25 eV": 19, "1.5 eV": 16, "2 eV": 14, "3 eV": 8.1, "5 eV": 8.0}, "colour_CIELAB": {"L*": 75, "a*": 1, "b*": 10, "C*": 10}, "sunlight_absorbed_by_an_opaque_piece_percent": 50, "daylight_through_a_10_nm_film_percent": 37, "width_of_hyperbolic_range_eV": 0.51, "absorption_of_a_small_sphere_in_water_um2_per_um3": {"400 to 700 nm": 23, "700 to 1350 nm": 6.4}, "mean_interband_ε2_from_800_to_2500_nm": 15}, "structure": {"cell": {"a": 3.646, "c": 15.42}, "sites": [["Y", "2g", 0, 0, 0.3286], ["Y", "2h", "1/3", "2/3", 0.1543], ["Ga", "1a", 0, 0, 0], ["C", "2i", "2/3", "1/3", 0.2475], ["Bi", "1d", "1/3", "2/3", 0.5]], "relaxed_in": "r²SCAN", "starting_structure": "a calculated one from the Open Quantum Materials Database"}, "ground_state": {"method": "r²SCAN", "program": "dft", "energy_above_hull_meV_per_atom": 109, "magnetic_order": "none"}, "notes_on_the_results": {"notes": ["The free electrons' plasma energy is 4.09 eV (5.0 across c and 0.3 along c). The plasmon is given for light polarised across c, where the crystal conducts best. That polarisation's ε₁ first rises through zero at 3.25 eV, but with an ε₂ of 5.3 that is too damped to count as a plasmon. The lowest zero that is sharp, or has little loss, is the plasmon at 5.36 eV. By axis, the lowest plasmons are: 5.36 eV (a zero at 3.25 eV is too damped) across c and none under 8 eV (a zero at 4.27 eV is too damped) along c.", "Up to 8 eV, the mean ε₂ of the transitions between bands has local peaks of 19 at 1.2 eV, 10 at 4.0 eV and 8.3 at 5.1 eV. For light polarised across c, the ε₂ of the transitions between bands is already over 1 at 0.3 eV, the lowest energy that is looked at, so no onset is given. A clear window, in which it stays under 1 just above the plasmon, is looked for only where the plasmon lies under 5 eV.", "At 633 nm, by axis, ε is −4.1 + 14i across c and 11 + 16i along c. Depending on the polarisation, it reflects 54% across c and 45% along c, a contrast of 9 points.", "Between 0.5 and 5 eV, a small sphere of it in water absorbs with its most prominent peak at 3.20 eV, where its cross-section for each volume is 39 μm² per μm³ and ε is −0.50 + 5.6i for the polarisation that absorbs most. By 5 eV that cross-section has risen further, to 57. The sphere's plasmon needs ε₁ near −3.5 and a small ε₂.", "From 0.3 eV, the lowest energy that is looked at, to 0.81 eV the crystal is hyperbolic: ε₁ is negative for one polarisation and positive for another, and in both larger in size than ε₂. The loss matters least at 0.41 eV, where ε is −122 + 47i across c and 30 + 11i along c. Its upper end is set by the negative ε₁, and just beyond it ε is −16 + 16i across c."]}, "run_times": {"this_property": ["r²SCAN single point with independent-particle optics (8 atoms, 432 k-points, 113 bands, k·p interpolation between the k-points): 2.1 min on 4 vCPUs (Intel Xeon)."]}}